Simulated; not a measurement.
{"formula": "Ba6Mg5In", "space_group": "Immm", "property": "electric field gradients and quadrupole couplings", "method": {"name": "r²SCAN", "program": "dft", "known_error": "In our tests on 74 crystals, 83 quadrupole couplings of various elements lay typically 10% from the measured ones, and within 25% four times in five, though small ones can be far off."}, "notes": ["The gradients are for atoms at rest. Vzz is the tensor's principal value of largest size. A coupling is the size of eQVzz/h, for the isotope's tabulated quadrupole moment Q (Stone, IAEA, INDC(NDS)-0833, 2021). A site's number counts its element's sites in the structure's order.", "Spin–orbit coupling is left out, which can move the gradients at and beside In. In our tests it moved some heavy elements' by next to nothing, and Bi's in Bi₂Se₃ by over half."], "caution": "Some of these results are doubtful; see the notes after them.", "structure": {"cell": {"a": 6.152, "b": 8.705, "c": 18.477}, "sites": [["Ba", "4g", 0, 0.2591, 0], ["Ba", "8l", 0, 0.2449, 0.3368], ["Mg", "2b", 0, 0.5, 0.5], ["Mg", "4i", 0, 0, 0.1664], ["Mg", "4j", 0.5, 0, 0.3278], ["In", "2c", 0.5, 0.5, 0]], "relaxed_in": "r²SCAN", "starting_structure": "a calculated one from the Alexandria database"}, "values": {"sites": {"Ba1": {"Vzz_1e21_V_per_m2": -1.99, "asymmetry": 0.89, "isotope": "137Ba", "quadrupole_coupling_size_MHz": 11.4, "highest_NQR_line_MHz": 6.38}, "Ba2": {"Vzz_1e21_V_per_m2": -2.02, "asymmetry": 0.01, "isotope": "137Ba", "quadrupole_coupling_size_MHz": 11.5, "highest_NQR_line_MHz": 5.77}, "Mg1": {"Vzz_1e21_V_per_m2": 0.45, "asymmetry": 0.3, "isotope": "25Mg", "quadrupole_coupling_size_MHz": 2.18, "highest_NQR_line_MHz": 0.643}, "Mg2": {"Vzz_1e21_V_per_m2": null}, "Mg3": {"Vzz_1e21_V_per_m2": -0.22, "asymmetry": 0.5, "isotope": "25Mg", "quadrupole_coupling_size_MHz": 1.05, "highest_NQR_line_MHz": 0.301}, "In": {"Vzz_1e21_V_per_m2": -1.65, "asymmetry": 0.88, "Vzz_axis": "along b", "isotope": "115In", "quadrupole_coupling_size_MHz": 30.8, "highest_NQR_line_MHz": 4.8}}}, "ground_state": {"method": "r²SCAN", "program": "dft", "energy_above_hull_meV_per_atom": 40, "magnetic_order": "none"}, "notes_on_the_results": {"notes": ["In 10²¹ V/m², Vzz comes out as −0.05 (asymmetry 0.07) at Mg2. That isn't given as a value, since it changes much with the k-points.", "At In, a coarser mesh of k-points changes the gradient by 20%.", "By Löwdin's projections, In's p orbital along the axis of Vzz holds 0.81 electrons, and the two across it 0.78 each on average. These counts move charge from anions to cations, so they compare only between sites with like neighbours, and to about 0.03 electron. In our tests an imbalance of under 0.2 electron followed the gradient poorly.", "At Ba1, Ba2, Mg1 and Mg3, a coarser mesh of k-points may change the gradient by up to a quarter, or by 0.04 × 10²¹ V/m² where it is small.", "Where the asymmetry is near 1, Vzz's sign and axis say little."]}, "run_times": {"this_property": ["r²SCAN single point with electric field gradients, 2 runs (12 atoms): 13 s (200 k-points) and 18 s (384 k-points) on 16 vCPUs (AMD EPYC).", "r²SCAN single point (12 atoms, 200 k-points): 14 s on 16 vCPUs (AMD EPYC).", "Together these used 12 vCPU-minutes."]}}